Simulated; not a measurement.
{"formula": "LaCrO4", "space_group": "P2_1/c", "property": "Bader charges", "method": {"name": "r²SCAN+U (U = 1 eV on Cr), with Bader's analysis of the density", "program": "our DFT code", "known_error": "In our tests on over 100 crystals, our DFT code's and VASP's mean charges of an element differed by 0.01 e in the median, and by about 0.3 e at most, in perchlorates, where our DFT code's match a calculation with all the electrons."}, "notes": ["A Bader charge is not an oxidation state: in a salt it's usually smaller, and in an alloy it also counts how the atoms share the space.", "Our own script averages the atoms' charges, and gives any maximum of the density on a bond between two like atoms of a non-metal or metalloid to those atoms.", "The remaining notes are on the crystal's structure and ground state.", "r²SCAN+U can choose the wrong magnetic order, or give one to a crystal that really has none."], "caution": "The crystal's structure or ground state is in some doubt; see the notes after the results.", "values": {"mean_charges_e": {"La": 2.27, "Cr": 2.09, "O": -1.09}, "mean_basin_volumes_Å3": {"La": 17.8, "Cr": 7.6, "O": 14.2}}, "structure": {"cell": {"a": 6.687, "b": 7.225, "c": 8.346, "beta": 125.24}, "sites": [["La", "4e", 0.1794, 0.1566, 0.2819], ["Cr", "4e", 0.31, 0.6659, 0.1962], ["O", "4e", 0.1003, 0.6611, 0.6081], ["O", "4e", 0.1809, 0.0004, 0.7544], ["O", "4e", 0.3419, 0.6145, 0.0143], ["O", "4e", 0.395, 0.2105, 0.1212]], "relaxed_in": "r²SCAN+U (U = 1 eV on Cr)", "starting_structure": "a calculated one from the Materials Project"}, "ground_state": {"method": "r²SCAN+U", "program": "our DFT code", "energy_above_hull_meV_per_atom": 0, "magnetic_order": "ferromagnetic", "kind_of_order_is_decided_in_this_method": false}, "notes_on_the_results": {"notes": ["The remaining notes are on the crystal's structure and ground state.", "The magnetic order is undecided, since the lowest states are too close to rank with confidence.", "In our tests on oxides of tetravalent or pentavalent Cr, so narrow a gap in r²SCAN with a U was typically a quarter of HSE06's. So it may be several times too narrow, though the only one that we could set against measurement was too wide."]}, "run_times": {"this_property": ["Our DFT code, r²SCAN+U single point with Bader charges (24 atoms, 126 k-points, spin-polarised): 72 s on 16 vCPUs (Intel Xeon)."]}}